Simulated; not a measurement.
{"material": "amorphous SiO₂/largely crystalline HfO₂ with an oxide layer of 75% Lu and 25% Sr", "family": "dipole layers between amorphous silica and largely crystalline hafnia", "design": {"dopant": "Lu", "codopant": "Sr", "share": 25}, "added_cations_1e14_per_cm2": {"Lu": 5.44, "Sr": 1.81}, "method": "Learned potentials made this structure. NEP89 quenched the two films, and PET-MAD relaxed them, and then, with every mass set to 25 u, melted the middle of the stack at 5000 K, held it at 3200 K for 4.5 ps, cooled it to 1400 K in 9 ps and then to 100 K, and relaxed it. r²SCAN at 500 eV (PAW, Γ point, dipole correction) then relaxed it for up to 12 steps, towards 0.12 eV/Å. Atoms tagged 0 stayed where the potentials put them, and those tagged 2 moved as one body. The undoped stacks' and crystalline oxides' values were calculated beforehand in the DFT code, with the same PAW files. A threshold shift is the vacuum step of a blank, which is the same stack with a layer of HfO₂, less this stack's.", "check_against_measurements": "This method missed its check: for six elements, differences between mean shifts were 0.32 V off, where 0.25 was allowed and predicting no change gives 0.44. That supports a large change's direction, and not its size. The other quantities are unchecked. No measured shift was compared for Lu. Measured with Sr alone, in other stacks: the most negative of five caps of unknown dose (Kirsch et al., Applied Physics Letters, 2008), whose shifts were 0.25 to 0.6 V in size (Sivasubramani et al., VLSI Symposium 2007).", "limits": "There is no silicon channel, gate metal or fixed charge, and the layer was put at the interface by hand. The potentials have no explicit long-range electrostatics. PET-MAD's energies favour large dipoles more than r²SCAN's do, so it probably exaggerates differences between layers. The slab's free faces can set its gap. The melt's height is fixed by an assumed volume for each oxide, which the added thickness mostly repeats.", "note": "This is one small glass. Its step scatters from glass to glass by 0.6 to 1.2 V, depending on the layer, so only the mean of many is a prediction. A state's shares are as the DFT code divides it among the atoms, and another division would give other shares.", "zero_of_the_shifts": "The blank only adds HfO₂ to HfO₂, which should shift nothing, yet its vacuum step lies 0.26 ± 0.05 V from that of the stack with no layer, for an unknown cause. So the zero of these shifts is unsure by about that much, and those from the blank were mostly more negative than the measured ones.", "threshold_shift_of_all_cells_V": {"mean": -0.418, "standard_error": 0.079, "cells": 126, "mean_from_the_stack_with_no_layer": -0.154}, "r2SCAN": {"vacuum_step_hafnia_less_silica_eV": -0.84, "slab_gap_eV": 4.332, "highest_filled_state_shares": {"O": 0.87, "Si": 0.0, "Hf": 0.04, "Sr": 0.0, "Lu": 0.09}, "lowest_empty_state_shares": {"O": 0.4, "Si": 0.0, "Hf": 0.6, "Sr": 0.0, "Lu": 0.0}, "threshold_shift_V": -0.951, "largest_force_left_eV_per_angstrom": 0.341, "dopants": {"Lu": {"effective_coordination_number": 4.97, "oxygen_bond_angstrom": 2.193, "share_of_its_oxygens_on_Si": 0.43, "share_of_its_oxygens_on_Hf": 0.57}, "Sr": {"effective_coordination_number": 6.13, "oxygen_bond_angstrom": 2.555, "share_of_its_oxygens_on_Si": 0.8, "share_of_its_oxygens_on_Hf": 0.2}}, "Si_O_Si_bridges": 44, "oxygens_on_one_Si": 9, "O_O_bonds": 0}, "structure_from_the_learned_potentials": {"cell_angstrom": [10.5, 10.5, 29.0], "elements": "O O Si O Si O Si O O O O Si O Si O O Si O O O O O O Si O O O O Si O O O Si Si Si O O Si O O Si O Si O O Si Si O O Si O Si Si O Si Si O O O O O O O O O O O Si O O Si Si Hf O O Hf O Hf Hf O O O O O O Hf O Hf O O O O O Hf Hf O Hf Hf O O Hf Hf O O Hf Hf Hf O O Hf O Hf O O O O O O Hf Hf O O O Hf O Hf O O O O O O O O O O O O Hf O O O Hf Hf Sr O O Lu Lu Lu O Lu O O O Lu O O Lu O O O Sr", "tags": "1110001100010010101011111100111101111010010011000101000010111001101101012222221122122222112122221221112112112121112222121212112111211111211211211111111111111111111", "positions_angstrom": [[6.978, 2.944, 10.195], [3.274, 5.991, 9.824], [4.721, 3.266, 15.366], [10.055, 2.446, 9.001], [4.059, 4.326, 6.051], [10.076, 6.903, 7.842], [5.93, 6.576, 11.125], [7.255, 4.079, 13.506], [9.13, 8.247, 5.964], [6.52, 6.773, 7.805], [8.006, 0.011, 5.896], [3.097, 9.559, 11.638], [5.602, 4.932, 5.985], [1.937, 6.441, 5.743], [1.183, 7.474, 9.778], [5.473, 0.71, 6.633], [8.259, 8.099, 11.529], [7.048, 4.171, 8.037], [9.655, 7.584, 11.999], [9.766, 10.467, 7.749], [8.876, 0.607, 10.3], [5.593, 7.723, 9.99], [3.27, 9.82, 9.997], [3.351, 0.873, 9.54], [4.864, 5.887, 12.088], [1.505, 5.804, 11.865], [3.003, 5.303, 5.205], [2.064, 6.485, 7.368], [8.637, 0.557, 11.891], [7.982, 9.598, 12.194], [1.529, 4.148, 9.407], [6.999, 7.252, 12.205], [3.913, 1.186, 6.477], [2.217, 6.76, 10.791], [7.634, 4.307, 9.591], [4.277, 9.943, 12.6], [10.059, 8.644, 14.896], [9.46, 9.825, 6.259], [6.829, 5.49, 10.306], [7.665, 1.368, 8.09], [1.809, 9.397, 6.0], [8.086, 8.058, 9.882], [6.841, 5.403, 6.982], [6.835, 9.361, 8.009], [1.613, 10.194, 12.014], [0.103, 3.538, 10.017], [6.793, 7.977, 8.864], [0.389, 10.054, 5.475], [3.007, 0.001, 5.768], [5.403, 2.668, 10.431], [3.948, 2.685, 5.758], [3.092, 4.565, 9.065], [1.074, 7.456, 8.203], [0.328, 6.162, 5.438], [9.141, 1.09, 8.765], [9.542, 6.713, 6.316], [1.932, 1.926, 13.336], [3.537, 4.511, 7.531], [4.225, 3.691, 9.896], [5.312, 2.759, 12.059], [9.232, 4.498, 9.971], [3.166, 1.264, 7.923], [1.465, 8.93, 7.563], [0.387, 2.835, 11.458], [2.746, 7.94, 11.778], [2.218, 7.992, 5.238], [10.052, 0.777, 12.667], [6.514, 2.674, 13.19], [8.254, 5.712, 6.202], [2.341, 1.642, 10.594], [6.946, 0.243, 7.139], [1.184, 1.325, 12.01], [9.839, 8.832, 23.358], [2.835, 2.334, 21.789], [8.084, 4.738, 23.785], [8.087, 0.924, 22.27], [9.833, 2.336, 21.786], [4.586, 0.924, 22.273], [3.56, 7.918, 16.237], [4.332, 3.447, 19.35], [2.835, 7.582, 21.773], [1.087, 9.976, 23.79], [8.054, 1.448, 20.012], [8.09, 9.98, 23.791], [9.837, 5.055, 21.97], [6.337, 8.833, 23.362], [6.335, 10.309, 21.98], [1.088, 6.17, 22.253], [6.67, 9.474, 18.809], [6.242, 1.392, 18.002], [4.583, 9.98, 23.795], [9.89, 1.343, 18.073], [9.842, 7.582, 21.77], [2.837, 3.588, 23.371], [6.336, 3.591, 23.366], [8.084, 2.294, 23.742], [2.781, 2.247, 19.675], [9.835, 3.589, 23.368], [9.838, 10.309, 21.974], [4.287, 8.798, 19.312], [6.204, 2.504, 19.691], [10.068, 2.603, 19.634], [4.588, 2.292, 23.746], [9.254, 4.288, 19.274], [6.155, 7.719, 19.639], [1.087, 0.923, 22.268], [0.34, 7.411, 16.153], [1.675, 8.419, 17.487], [1.087, 7.534, 23.728], [10.051, 7.678, 19.659], [1.087, 4.732, 23.786], [2.713, 7.483, 19.508], [6.393, 6.651, 18.011], [4.405, 9.724, 16.473], [6.337, 5.056, 21.965], [8.089, 7.54, 23.724], [6.332, 2.335, 21.786], [2.838, 5.053, 21.972], [4.765, 10.469, 18.295], [8.087, 6.173, 22.251], [9.526, 9.361, 18.595], [4.588, 4.737, 23.787], [8.109, 6.849, 20.027], [2.836, 8.831, 23.361], [1.089, 6.365, 20.104], [8.086, 0.278, 18.086], [1.082, 2.289, 23.743], [4.557, 6.385, 20.116], [1.027, 1.053, 20.175], [3.61, 2.519, 16.218], [6.339, 7.586, 21.772], [1.346, 3.363, 19.037], [10.185, 2.506, 15.111], [2.826, 0.723, 18.315], [6.72, 4.202, 18.9], [0.074, 5.933, 14.736], [4.59, 7.539, 23.724], [7.565, 1.518, 12.699], [8.161, 5.452, 18.138], [2.837, 10.307, 21.977], [8.305, 4.893, 16.304], [4.673, 1.052, 20.167], [4.587, 6.172, 22.251], [0.934, 10.315, 18.324], [5.834, 9.87, 14.358], [2.094, 7.576, 14.993], [5.522, 4.426, 16.155], [5.639, 5.69, 14.107], [9.224, 4.28, 14.654], [0.778, 7.392, 13.216], [0.97, 0.25, 16.231], [4.88, 5.072, 18.114], [1.242, 8.911, 19.865], [9.804, 6.776, 17.819], [7.993, 0.08, 16.122], [9.732, 0.298, 15.019], [4.096, 4.207, 14.182], [4.931, 1.263, 9.836], [1.725, 2.009, 15.438], [3.369, 6.553, 17.713], [5.053, 7.443, 15.034], [5.741, 2.168, 14.556], [2.944, 3.894, 12.202]]}, "structure_after_r2SCAN": {"cell_angstrom": [10.5, 10.5, 29.0], "elements": "O O Si O Si O Si O O O O Si O Si O O Si O O O O O O Si O O O O Si O O O Si Si Si O O Si O O Si O Si O O Si Si O O Si O Si Si O Si Si O O O O O O O O O O O Si O O Si Si Hf O O Hf O Hf Hf O O O O O O Hf O Hf O O O O O Hf Hf O Hf Hf O O Hf Hf O O Hf Hf Hf O O Hf O Hf O O O O O O Hf Hf O O O Hf O Hf O O O O O O O O O O O O Hf O O O Hf Hf Sr O O Lu Lu Lu O Lu O O O Lu O O Lu O O O Sr", "tags": "1110001100010010101011111100111101111010010011000101000010111001101101012222221122122222112122221221112112112121112222121212112111211111211211211111111111111111111", "positions_angstrom": [[7.023, 2.957, 10.196], [3.356, 5.985, 9.762], [4.93, 3.221, 15.377], [10.055, 2.446, 9.001], [4.059, 4.326, 6.051], [10.076, 6.903, 7.842], [5.947, 6.556, 11.129], [7.387, 4.066, 13.208], [9.13, 8.247, 5.964], [6.52, 6.773, 7.805], [8.006, 0.011, 5.896], [3.257, 9.604, 11.545], [5.602, 4.932, 5.985], [1.937, 6.441, 5.743], [1.251, 7.486, 9.772], [5.473, 0.71, 6.633], [8.307, 8.029, 11.482], [7.048, 4.171, 8.037], [9.651, 7.377, 11.914], [9.766, 10.467, 7.749], [8.877, 0.541, 10.246], [5.605, 7.713, 9.996], [3.296, 9.84, 9.9], [3.402, 0.894, 9.51], [4.934, 5.817, 12.097], [1.625, 5.913, 11.859], [3.003, 5.303, 5.205], [2.064, 6.485, 7.368], [8.722, 0.516, 11.824], [8.151, 9.537, 12.16], [1.556, 4.154, 9.366], [7.008, 7.283, 12.191], [3.913, 1.186, 6.477], [2.346, 6.78, 10.739], [7.666, 4.319, 9.584], [4.506, 10.029, 12.378], [10.184, 9.011, 14.534], [9.46, 9.825, 6.259], [6.888, 5.52, 10.29], [7.665, 1.368, 8.09], [1.809, 9.397, 6.0], [8.105, 8.058, 9.847], [6.841, 5.403, 6.982], [6.835, 9.361, 8.009], [1.771, 10.2, 12.043], [0.139, 3.553, 9.998], [6.793, 7.977, 8.864], [0.389, 10.054, 5.475], [3.007, 0.001, 5.768], [5.446, 2.648, 10.41], [3.948, 2.685, 5.758], [3.129, 4.541, 9.066], [1.074, 7.456, 8.203], [0.328, 6.162, 5.438], [9.141, 1.09, 8.765], [9.542, 6.713, 6.316], [1.994, 2.013, 13.352], [3.537, 4.511, 7.531], [4.266, 3.678, 9.895], [5.356, 2.666, 12.036], [9.265, 4.508, 9.957], [3.166, 1.264, 7.923], [1.465, 8.93, 7.563], [0.483, 2.892, 11.433], [2.936, 7.991, 11.65], [2.218, 7.992, 5.238], [10.168, 0.816, 12.505], [6.63, 2.654, 13.089], [8.254, 5.712, 6.202], [2.417, 1.649, 10.601], [6.946, 0.243, 7.139], [1.324, 1.379, 12.009], [9.813, 9.276, 22.82], [2.809, 2.779, 21.251], [8.058, 5.183, 23.247], [8.062, 1.369, 21.732], [9.807, 2.781, 21.248], [4.56, 1.369, 21.735], [3.682, 8.205, 15.887], [4.314, 3.865, 19.004], [2.809, 8.027, 21.235], [1.061, 10.421, 23.252], [8.094, 1.918, 19.485], [8.064, 10.425, 23.253], [9.811, 5.5, 21.432], [6.312, 9.278, 22.824], [6.31, 10.754, 21.443], [1.062, 6.615, 21.715], [6.613, 9.919, 18.359], [6.319, 1.837, 17.476], [4.558, 10.424, 23.258], [9.85, 1.642, 17.53], [9.816, 8.027, 21.232], [2.811, 4.032, 22.833], [6.31, 4.036, 22.828], [8.059, 2.739, 23.204], [2.813, 2.552, 19.113], [9.809, 4.033, 22.83], [9.812, 10.754, 21.436], [4.257, 9.12, 18.505], [6.23, 2.936, 19.175], [10.054, 2.984, 18.971], [4.562, 2.737, 23.208], [9.298, 4.522, 18.138], [6.115, 8.15, 19.106], [1.061, 1.368, 21.73], [0.417, 7.761, 15.798], [1.637, 8.738, 17.2], [1.061, 7.979, 23.191], [9.988, 8.019, 19.153], [1.061, 5.177, 23.248], [2.65, 7.914, 18.998], [6.296, 7.088, 17.465], [4.573, 10.011, 15.894], [6.311, 5.5, 21.427], [8.064, 7.985, 23.186], [6.306, 2.78, 21.248], [2.813, 5.497, 21.434], [4.76, 10.934, 17.627], [8.062, 6.618, 21.713], [9.469, 9.716, 18.185], [4.562, 5.182, 23.249], [8.066, 7.199, 19.49], [2.81, 9.276, 22.823], [1.047, 6.721, 19.563], [8.051, 0.636, 17.612], [1.056, 2.734, 23.205], [4.527, 6.836, 19.611], [0.995, 1.537, 19.666], [3.913, 2.368, 16.284], [6.313, 8.03, 21.234], [1.424, 3.436, 18.018], [10.232, 2.942, 14.82], [2.804, 0.874, 17.985], [6.747, 4.742, 18.646], [0.268, 6.255, 14.498], [4.564, 7.984, 23.186], [7.651, 1.434, 12.658], [8.041, 5.882, 17.442], [2.811, 10.752, 21.439], [7.998, 5.609, 15.469], [4.685, 1.454, 19.602], [4.561, 6.616, 21.713], [0.89, 10.647, 17.968], [6.171, 9.766, 14.03], [2.207, 7.996, 14.667], [5.69, 4.461, 16.106], [5.894, 5.666, 14.174], [9.355, 4.707, 14.175], [0.904, 7.796, 12.933], [1.094, 0.639, 15.934], [4.806, 5.486, 17.812], [1.167, 9.298, 19.511], [9.673, 7.147, 17.3], [8.033, 0.286, 15.687], [9.86, 0.694, 14.753], [4.138, 4.14, 14.279], [4.989, 1.266, 9.757], [1.777, 2.545, 15.503], [3.218, 6.783, 17.263], [5.131, 7.477, 14.81], [5.96, 2.225, 14.519], [3.068, 4.006, 12.24]]}, "run_times": ["melt and quench of 2 cells with the learned potential PET-MAD, 64 runs (163 atoms): 2,035 to 5,457 s each on 4 vCPUs (AMD EPYC, Intel Xeon).", "r²SCAN relaxation, 127 runs (163 atoms): 138 to 1,285 s each on 16 vCPUs (AMD EPYC, Intel Xeon).", "HSE06 single point, 4 runs (163 atoms): 678 to 1,212 s each on 16 vCPUs (Intel Xeon)."]}